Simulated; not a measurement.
{"formula": "Y6IrSi2", "space_group": "P-62m", "property": "optical response and colour of a metal", "method": {"name": "r²SCAN", "program": "dft", "known_error": "In our tests on 21 metals, its reflectance near 633 nm missed the measured one by 4 percentage points in the median, but by 19 to 28 in copper, TiN and AuAl₂, and in an earlier test by 38 in VN."}, "notes": ["The spectrum is that of independent particles, without local fields or spin–orbit coupling. The free electrons' damping isn't calculated, but taken as 0.1 eV. The transitions between bands are smeared by 0.1 eV, and their lifetimes, which would smooth peaks and dips, are left out.", "A reflectance is a flat surface's at normal incidence, and the colour is that of its mirror reflection in daylight. They and ε are means over polarisations. The film is free-standing and has that mean ε, and the sunlight is AM1.5G. The sphere is far smaller than the wavelength, and a value for a range is a mean over photon energy. The dip is the lowest clear local minimum from 390 to 750 nm, and its place is only rough.", "These are the figures of the magnetic order that is given, and can change much with that order. The plasma energy and colour can be far off if the moments are false.", "The lowest plasmon is taken as the first energy at which ε₁ rises through zero with an ε₂ under 2, or under 5 if that zero is sharp. The strongest peak of energy loss can lie far higher. Over 8 eV ε₁ often grazes zero, so the plasmon can be many eV wide, and another zero could have counted. Its energy hasn't been tested against measurement.", "The remaining notes are on the crystal's structure and ground state.", "r²SCAN can give a metal moments that are too large, or that the real one lacks, and can choose the wrong order."], "values": {"unscreened_plasma_energy_of_free_electrons_eV": 1.97, "least_unscreened_plasma_energy_over_polarisations_eV": 1.7, "polarisation_of_plasmon_and_onset": "along c", "lowest_plasmon_eV": 13.65, "interband_onset_eV": null, "reflectance_percent": {"450 nm": 42, "550 nm": 39, "633 nm": 40, "650 nm": 41}, "permittivity_at_633_nm": {"ε1": 1.6, "ε2": 11}, "dip_in_reflectance": {"wavelength_nm": 570, "reflectance_percent": 38}, "interband_ε2": {"0.5 eV": 37, "0.75 eV": 39, "1 eV": 39, "1.25 eV": 30, "1.5 eV": 19, "2 eV": 11, "3 eV": 13, "5 eV": 7.3}, "colour_CIELAB": {"L*": 69, "a*": 2, "b*": -4, "C*": 4}, "sunlight_absorbed_by_an_opaque_piece_percent": 49, "daylight_through_a_10_nm_film_percent": 38, "width_of_hyperbolic_range_eV": 0.0, "absorption_of_a_small_sphere_in_water_um2_per_um3": {"400 to 700 nm": 16, "700 to 1350 nm": 7.0}, "mean_interband_ε2_from_800_to_2500_nm": 33}, "structure": {"cell": {"a": 7.817, "c": 4.274}, "sites": [["Y", "3f", 0.4049, 0, 0], ["Y", "3g", 0.7461, 0, 0.5], ["Ir", "1a", 0, 0, 0], ["Si", "2d", "1/3", "2/3", 0.5]], "relaxed_in": "r²SCAN", "starting_structure": "a calculated one from the Open Quantum Materials Database"}, "ground_state": {"method": "r²SCAN", "program": "dft", "energy_above_hull_meV_per_atom": 64, "magnetic_order": "ferromagnetic"}, "notes_on_the_results": {"notes": ["The free electrons' plasma energy is 1.97 eV (1.7 across c and 2.4 along c). The plasmon is given for light polarised along c, where the crystal conducts best. That polarisation's ε₁ first rises through zero at 0.57 eV, but with an ε₂ of 31 that is too damped to count as a plasmon. The lowest zero that is sharp, or has little loss, is the plasmon at 13.65 eV.", "Up to 8 eV, the mean ε₂ of the transitions between bands has local peaks of 43 at 0.9 eV and 13 at 2.8 eV. For light polarised along c, the ε₂ of the transitions between bands is already over 1 at 0.3 eV, the lowest energy that is looked at, so no onset is given. A clear window, in which it stays under 1 just above the plasmon, is looked for only where the plasmon lies under 5 eV.", "At 633 nm, by axis, ε is 0.40 + 13i across c and 3.9 + 7.0i along c. Depending on the polarisation, it reflects 45% across c and 30% along c, a contrast of 16 points by the unrounded values.", "The absorption of a small sphere of it in water has no strong, clear peak between 0.5 and 5 eV, but rises to 62 μm² per μm³ by 5 eV. The sphere's plasmon needs ε₁ near −3.5 and a small ε₂.", "From 3.60 eV to 4.25 eV, ε₁ is negative for one polarisation and positive for another, and that is the widest of several such stretches. But to count as hyperbolic it has to be larger in size than ε₂ in both, and no such range is 0.05 eV wide. Within that stretch it comes nearest at 3.76 eV, where ε is −3.0 + 12i across c and 2.5 + 12i along c."]}, "run_times": {"this_property": ["r²SCAN single point with independent-particle optics (9 atoms, 588 k-points, 147 bands, k·p interpolation between the k-points, spin-polarised): 88 s on 16 vCPUs (Intel Xeon)."]}}